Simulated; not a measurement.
{"title": "The resistivity that dilute Ti adds to NiSi", "method": "Plane-wave PAW DFT in our DFT code, at 570 eV with a Fermi–Dirac smearing of 0.1 eV. In a small cell of 64 sites, r²SCAN relaxed each defect from one or more shaken starts with no symmetry, and the lowest end was searched for lower electronic and magnetic states in each functional but LAK, which is run without spin, and only where r²SCAN finds no moment. A moment that gains under 0.01 eV is dropped. That form, and up to two within 0.2 eV of it, were then relaxed with their symmetry held in a large cell of 192 sites at the crystal's own lattice, which chose between them. The resistivity is that of a lone defect in the infinite metal, to all orders in the large cell's self-consistent potential (on 3×3×3 k-points), and is averaged over its equivalent sites and orientations. One at.% is one defect for each 100 of the crystal's atoms. PBEsol, RPBE and LAK take the same structure, scaled to their own volume of the crystal. It's the cold, dilute limit, with no phonons, clusters or Kondo effect, and with no spin–orbit coupling unless that is named.", "our tests": "In our r²SCAN tests on about ten symmetric defects in six good metals, a denser mesh or a smearing of 0.04 eV changed the resistivity by at most 2%, and a cell of half the size by at most 4% (or 5% for one very weak scatterer). On 28 impurities' places, about twice as many fresh starts of the same kinds found nothing lower by more than about 0.01 eV, but other kinds of start often did. The functionals' spread is no bound on the error. Where H, B, C, N, O, F, P, S, Cl or Ar stands for a host atom, it was also searched from farther off that site. That found a lower form or pair at about one site in five, as their records say. Other guests had that search only in a few roomy hosts. About 600 of the searched sites also had a wider search in VASP, which led to a still lower form or pair at about 4% of them, so some of the rest probably have one too.", "lab check": "This method passed its lab check on elemental metals. The main method differed from the measured residual resistivities of 67 solutes and vacancies, in 12 elemental metals, by 30% on average, where our limit for passing is 35%. The 6 vacancies were off by a factor of 1.6 on average (5 too high), and the 12 solutes in cobalt by a factor of 1.6 on average (11 too low). The worst was a magnetic solute, too low by a factor of 4.9 in r²SCAN, but within a quarter in three other functionals. The main method differed from 6 less certain values, among them Ru's only two, by a factor of 2.3 on average. We found no measurement for Rh, Ir or a compound.", "host": {"formula": "NiSi", "structure": "MnP type", "space group": "Pnma (62)", "a, b and c in r²SCAN, Å": [5.112, 3.343, 5.573]}, "defects": [{"defect": "Ti on the Ni site", "the added resistivity in the dilute limit, in µΩ·cm per at.%, as a mean over directions": {"r²SCAN": 42.6, "PBEsol": 43.1, "RPBE": 43.0, "LAK": 42.4}, "the methods' range, as % of their mean": 2, "that resistivity along each axis, in r²SCAN": {"a": 35.1, "b": 46.2, "c": 46.3}, "that resistivity from the small cell, in r²SCAN": {"relaxed": 42.8, "with the host's atoms left on their sites": 42.3}, "the relaxed defect, in r²SCAN": {"nearest atoms' distances from it, Å (and those of their sites in the perfect crystal)": ["1 Si at 2.41 (2.25)", "2 Si at 2.48 (2.27)", "2 Si at 2.49 (2.46)", "1 Si at 2.53 (2.49)", "1 Ni at 2.57 (2.58)", "2 Ni at 2.65 (2.56)", "1 Ni at 2.81 (2.81)"], "largest move of a host atom, Å": 0.21, "distance from the site's middle, Å": 0.21, "swelling of the crystal at a fixed number of sites, Å³, from the stress": 8.9, "Bader charge, e": 1.25, "host atoms' median Bader charges, e": {"Ni": -0.53, "Si": 0.53}}, "search": {"starts": 1}}, {"defect": "Ti on the Si site", "the added resistivity in the dilute limit, in µΩ·cm per at.%, as a mean over directions": {"r²SCAN": 19.2, "PBEsol": 19.1, "RPBE": 18.7, "LAK": 18.8}, "the methods' range, as % of their mean": 3, "that resistivity along each axis, in r²SCAN": {"a": 14.6, "b": 24.5, "c": 18.4}, "that resistivity from the small cell, in r²SCAN": {"relaxed": 19.4, "with the host's atoms left on their sites": 13.9}, "the relaxed defect, in r²SCAN": {"nearest atoms' distances from it, Å (and those of their sites in the perfect crystal)": ["2 Ni at 2.36 (2.13)", "2 Ni at 2.48 (2.38)", "1 Ni at 2.49 (2.51)", "1 Ni at 2.56 (2.62)", "2 Si at 2.74 (2.72)", "1 Si at 2.93 (2.94)"], "largest move of a host atom, Å": 0.24, "distance from the site's middle, Å": 0.3, "swelling of the crystal at a fixed number of sites, Å³, from the stress": 3.6, "Bader charge, e": 1.45, "host atoms' median Bader charges, e": {"Ni": -0.52, "Si": 0.52}}, "search": {"starts": 1}}], "where it sits": {"about": "Each place's energy over the lowest one's, in eV, with any host atom that it replaces returned to the crystal. Vibrations are left out, and this doesn't say how much dissolves. The energies depend on the host's chemical potentials, and are given at the two outer bounds, where one of its own point defects costs nothing. A compound that forms a second phase first can stop an eV or more short of either. A functional is left out if those defects lack it, or if in it they would form by themselves. A place that is lowest at both bounds is lowest at any composition, and otherwise these don't settle it.", "at the bound that is rich in Ni": {"on the Ni site": {"r²SCAN": 2.1, "PBEsol": 2.0, "RPBE": 1.75}, "on the Si site": {"r²SCAN": 0.0, "PBEsol": 0.0, "RPBE": 0.0}}, "at the bound that is rich in Si": {"on the Ni site": {"r²SCAN": 0.0, "PBEsol": 0.0, "RPBE": 0.0}, "on the Si site": {"r²SCAN": 2.11, "PBEsol": 2.13, "RPBE": 1.99}}, "halfway between those": {"on the Ni site": {"r²SCAN": 0.0, "PBEsol": 0.0, "RPBE": 0.0}, "on the Si site": {"r²SCAN": 0.01, "PBEsol": 0.07, "RPBE": 0.12}}}, "series": ["The resistivity of Ti in place of an atom in conductors for wiring", "The resistivity of foreign atoms on the Ni site of NiSi", "The resistivity of foreign atoms on the Si site of NiSi"], "structures, in r²SCAN": {"crystal": {"primitive vectors, Å": [[0.0, -3.3428, 0.0], [-5.1118, 0.0, 0.0], [0.0, 0.0, -5.5733]], "atoms, Å": ["Ni -5.0729 -2.5071 -1.7332", "Ni -2.5949 -0.8357 -4.5198", "Ni -0.039 -0.8357 -3.8401", "Ni -2.517 -2.5071 -1.0535", "Si -4.1978 -2.5071 -5.1098", "Si -3.47 -0.8357 -2.3232", "Si -0.914 -0.8357 -0.4635", "Si -1.6419 -2.5071 -3.2501"], "supercell, in primitive vectors": [[-3, 2, 0], [-3, -2, 0], [3, 0, 2]]}, "Ti on the Ni site": {"place in the crystal, Å": [-5.073, -2.507, -1.733], "nearest atoms, from there": ["Ti 0.121 0 -0.177", "Si -0.967 1.637 1.352", "Si -0.967 -1.637 1.352", "Si 0.856 0 2.239", "Si -1.789 0 -1.65", "Si 1.734 -1.832 -0.642", "Si 1.734 1.832 -0.642", "Ni 2.562 0 0.629", "Ni -2.575 0 0.619", "Ni -0.067 1.742 -2.166", "Ni -0.067 -1.742 -2.166", "Ni -0.001 -3.244 0.019", "Ni -0.001 3.244 0.019", "Si 0.866 0 -3.339", "Si 3.431 0 -1.549", "Ni -0.085 -1.692 3.529", "Ni -0.085 1.692 3.529", "Si -3.517 1.689 -0.615", "Si -3.517 -1.689 -0.615", "Si -1.689 3.328 -1.505", "Si -1.689 -3.328 -1.505", "Ni 2.476 1.668 2.796", "Ni 2.476 -1.668 2.796", "Si 0.885 3.339 2.214", "Si 0.885 -3.339 2.214", "Ni 2.497 -1.692 -2.812", "Ni 2.497 1.692 -2.812"]}, "Ti on the Si site": {"place in the crystal, Å": [-4.198, -2.507, -5.11], "nearest atoms, from there": ["Ti -0.063 0 0.294", "Ni 1.7 0 -1.467", "Ni -0.865 0 -2.14", "Ni 1.654 -1.775 0.557", "Ni 1.654 1.775 0.557", "Ni -1.039 1.888 1.311", "Ni -1.039 -1.888 1.311", "Si -1.818 -1.716 -0.931", "Si -1.818 1.716 -0.931", "Si 2.516 0 1.754", "Si -2.557 0 1.829", "Si 0.714 1.661 -2.731", "Si 0.714 -1.661 -2.731", "Si 0.714 -1.693 2.729", "Si 0.714 1.693 2.729", "Si 0.01 -3.358 -0.049", "Si 0.01 3.358 -0.049", "Ni -0.854 0 3.294", "Ni -3.407 0 -1.5", "Si 3.309 1.677 -0.945", "Si 3.309 -1.677 -0.945", "Ni -3.523 1.695 0.595", "Ni -3.523 -1.695 0.595", "Ni 1.701 3.368 -1.535", "Ni 1.701 -3.368 -1.535", "Ni -0.874 3.392 -2.22", "Ni -0.874 -3.392 -2.22"]}}, "run_times": ["r²SCAN relaxation of the perfect crystal in our DFT code (8 atoms): 19 s on 8 vCPUs (AMD EPYC).", "r²SCAN relaxations from several starts, without symmetry, in our DFT code, 2 runs (64 atoms): 339 to 534 s each on 16 vCPUs (AMD EPYC).", "r²SCAN search for lower electronic states in our DFT code, 2 runs (64 atoms): 286 to 541 s each on 16 vCPUs (AMD EPYC).", "PBEsol stresses of the perfect crystal, for its volume, in our DFT code (8 atoms): 35 s on 8 vCPUs (AMD EPYC).", "PBEsol search for lower electronic states in our DFT code, 2 runs (64 atoms): 153 to 209 s each on 16 vCPUs (AMD EPYC).", "RPBE stresses of the perfect crystal, for its volume, in our DFT code (8 atoms): 35 s on 8 vCPUs (AMD EPYC).", "RPBE search for lower electronic states in our DFT code, 2 runs (64 atoms): 182 to 235 s each on 16 vCPUs (AMD EPYC).", "r²SCAN relaxation in our DFT code, 2 runs (192 atoms): 256 to 415 s each on 16 vCPUs (AMD EPYC).", "r²SCAN residual resistivity in our DFT code, 6 runs (64 to 192 atoms): 107 to 427 s each on 16 vCPUs (AMD EPYC).", "PBEsol residual resistivity in our DFT code, 2 runs (192 atoms): 301 to 353 s each on 16 vCPUs (AMD EPYC).", "RPBE residual resistivity in our DFT code, 2 runs (192 atoms): 340 to 462 s each on 16 vCPUs (AMD EPYC).", "LAK stresses of the perfect crystal, for its volume, in our DFT code (8 atoms): 39 s on 8 vCPUs (AMD EPYC).", "LAK residual resistivity in our DFT code, 2 runs (192 atoms): 277 to 334 s each on 16 vCPUs (AMD EPYC).", "r²SCAN single point on the perfect supercell in our DFT code, 2 runs (64 to 192 atoms): 13 to 29 s each on 16 vCPUs (AMD EPYC).", "PBEsol single point on the perfect supercell in our DFT code (192 atoms): 24 s on 16 vCPUs (AMD EPYC).", "RPBE single point on the perfect supercell in our DFT code (192 atoms): 25 s on 16 vCPUs (AMD EPYC).", "r²SCAN stresses of the perfect crystal, for its volume, in our DFT code (8 atoms): 59 s on 8 vCPUs (AMD EPYC)."]}